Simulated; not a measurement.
{"reaction": "NiCl2(NMe3) → NiCl2 + NMe3", "what": "Loss of NMe3 from dichloro(trimethylamine)nickel as a neutral molecule, in the gas", "ligands": {"NMe3": "trimethylamine"}, "about": "Each species is calculated as one uncharged molecule in vacuum, in its lowest form found, whatever its form in a real solid, liquid or vapour. Molecules are chosen to fill series, and some have never been made.", "series": ["Loss of NMe3 from MCl2(NMe3) as a neutral molecule, in the gas", "Loss of L from NiCl2L as a neutral molecule, in the gas"], "method": {"program": "The DFT code, in Gaussian basis sets, with all electrons and scalar relativity (X2C).", "structures": "Shapes, conformers and spins were searched with the learned potential OrbMol-v2. The lowest few of each spin were then relaxed in PBE0-D3(BJ), which also gave the harmonic vibrations. That used x2c-TZVPPall on C and H, and the energies' basis on other atoms.", "energies": "Single points on those structures, each with a search for lower electronic states, in x2c-TZVPPall (quadruple zeta from K on) with added diffuse functions, and with no counterpoise correction. Open shells are unrestricted, and so is a singlet where that lowers it. Each species has the spin that is lowest in ωB97M-V, which is the main method. ωB97M(2) is a double hybrid. Its second-order term can fail badly for a partly filled d shell, above all in the first row.", "CCSD(T)": "On restricted Hartree–Fock orbitals, in x2c-TZVPPall, plus MP2's change on going to x2c-QZVPPall with added diffuse functions. Hf to Hg instead have cc-pwCVTZ-PP and cc-pwCVQZ-PP, with core potentials. The valence is correlated, with any shells just under it, and the rest is frozen. It isn't extrapolated to a complete basis. Where CCSD(T)'s reference wasn't Hartree–Fock's lowest determinant, both runs of MP2 kept that reference, by maximum overlap. ", "thermal_terms": "An ideal gas at 1 bar, of rigid rotors with PBE0-D3(BJ)'s unscaled harmonic vibrations. The entropy of modes under about 100 cm⁻¹ is damped by Grimme's formula. Only one conformer counts, so entropies and free energies of floppy molecules are rough. All the methods share these terms, and the spin–orbit shift.", "charges_and_bond_orders": "Intrinsic charges and spin populations come from the DFT code's own form of intrinsic atomic orbitals, and bond orders are Wiberg–Mayer indices in similar orbitals.", "spin_orbit_coupling": "Only degenerate radicals' first-order lowering is counted, from their PBE0 orbitals, or for a free atom from the DFT code's built-in PBE atom."}, "check_against_measurements": "On 25 measured binding enthalpies of neutral ligands (mostly CO on transition metals, and amines and ethers on group 13), ωB97M-V is off by a mean of 13 kJ/mol (12%), and misses the marks that were set beforehand. Its changes between like molecules are 52% off, and 23 of the 27 clear ones have the right sign. The other methods' mean errors are PBE0-D3(BJ) 14% (a miss), r²SCAN-D4 17% (a miss), ωB97M(2) 27% (a miss), CCSD(T) 9.9% on 18. CCSD(T)'s leaves out 2 cases with a free Cu atom or opposed spins, withheld by a rule made after this check showed that such values can be far off.", "check_of_the_search": "Of 139 random reactions that were searched again, with 2.5 times the effort and other random starts, 0 of 263 species and 2 of 32 saddles came out over 4 kJ/mol lower. The largest fall in a barrier was 41 kJ/mol (13%). The reaction enthalpies moved by a mean of 0.1 kJ/mol (0.04%). That leaves out 1 whose repeat hadn't ended.", "doubts": ["Some of these results are doubtful; see the notes after them."], "products_less_reactants": {"enthalpy_at_298_K_kJ_per_mol": {"ωB97M-V": 133.6, "PBE0-D3(BJ)": 130.5, "r²SCAN-D4": 131.8, "ωB97M(2)": 140.0, "CCSD(T)": 148.5}, "agreement": "The 5 values agree on its sign. They span 18 kJ/mol, or 13% of ωB97M-V's.", "its_parts_kJ_per_mol": {"ωB97M-V electronic energy": 141.5, "spin–orbit shift": -0.2, "PBE0-D3(BJ) zero-point energy": -8.6, "heating to 298 K": 0.8}, "PBE0-D3(BJ)_entropy_at_298_K_J_per_mol_K": 139, "ωB97M-V_Gibbs_energy_at_1_bar_kJ_per_mol": {"298 K": 92, "500 K": 64, "700 K": 36}, "D3(BJ)_dispersion's_part_of_PBE0's_value_kJ_per_mol": 19.5}, "the_broken_bond_in_PBE0-D3(BJ)": {"ligand": "NMe3", "distances_Å": {"Ni–N": 2.042}, "bond_order": 0.32, "relaxed_force_constant_N_per_m": 121, "ligand's_intrinsic_charge_e": 0.16, "ligand's_Bader_charge_e": 0.18, "electronic_energy_to_part_the_unrelaxed_fragments_kJ_per_mol": 166, "their_relaxation_afterwards_kJ_per_mol": {"the rest": -23, "the ligand": -5}}, "ceilings_on_the_rate": {"method": "A rough ceiling, as no path was searched: the equilibrium constant, times the rate at which the two products would rejoin if every collision of hard spheres 5 Å across did so, and at most kT/h. A barrier to rejoining, a change of spin or the need to line up makes the real rate lower, perhaps by powers of ten. It's the forward rate alone, in the high-pressure limit, so a small molecule at a reactor's pressure can be far slower, and a surface far faster. The rates aren't checked against measurements, and an error of 10 kJ/mol changes one 8-fold at 300 °C. The methods share their entropies, whose error can be tenfold too, and isn't in the spread.", "200 °C": {"log10_of_the_rate_per_s": {"ωB97M-V": 2.3, "PBE0-D3(BJ)": 2.7, "r²SCAN-D4": 2.5, "ωB97M(2)": 1.6, "CCSD(T)": 0.7}, "spread_across_methods_in_powers_of_ten": 2.0, "in_ωB97M-V": {"set_by": "the products' parting", "ΔH_kJ_per_mol": 132, "log10_of_the_prefactor_of_exp(−ΔH/RT)_per_s": 16.9}}, "300 °C": {"log10_of_the_rate_per_s": {"ωB97M-V": 4.9, "PBE0-D3(BJ)": 5.2, "r²SCAN-D4": 5.0, "ωB97M(2)": 4.3, "CCSD(T)": 3.5}, "spread_across_methods_in_powers_of_ten": 1.6, "in_ωB97M-V": {"set_by": "the products' parting", "ΔH_kJ_per_mol": 131, "log10_of_the_prefactor_of_exp(−ΔH/RT)_per_s": 16.8}}, "400 °C": {"log10_of_the_rate_per_s": {"ωB97M-V": 6.7, "PBE0-D3(BJ)": 6.9, "r²SCAN-D4": 6.8, "ωB97M(2)": 6.2, "CCSD(T)": 5.5}, "spread_across_methods_in_powers_of_ten": 1.4, "in_ωB97M-V": {"set_by": "the products' parting", "ΔH_kJ_per_mol": 129, "log10_of_the_prefactor_of_exp(−ΔH/RT)_per_s": 16.7}}}, "species": [{"species": "NiCl2(NMe3)", "name": "dichloro(trimethylamine)nickel", "formula": "C3H9Cl2NNi", "spin": "triplet", "⟨S²⟩_in_ωB97M-V": 2.006, "spins_tried": ["singlet", "triplet"], "electronic_energies_of_other_low_spins_over_this_one_kJ_per_mol": {"broken-symmetry singlet (a mixture of spins, with ⟨S²⟩ = 0.81 in ωB97M-V)": {"ωB97M-V": 47.6, "PBE0-D3(BJ)": 43.5, "r²SCAN-D4": 43.5, "ωB97M(2)": 27.3}}, "starts_relaxed": {"by the learned potential": 82, "by DFT, until clearly higher": 5}, "in_PBE0-D3(BJ)": {"bonds_to_the_centre": [{"ligand": "Cl", "count": 2, "distances_Å": {"Ni–Cl": 2.132}, "bond_order": 0.55, "relaxed_force_constant_N_per_m": 193, "ligand's_intrinsic_charge_e": -0.65}, {"ligand": "NMe3", "count": 1, "distances_Å": {"Ni–N": 2.042}, "bond_order": 0.32, "relaxed_force_constant_N_per_m": 121, "ligand's_intrinsic_charge_e": 0.16}], "angles_degrees": {"Cl–Ni–Cl": [146], "Cl–Ni–N": [104, 105]}, "centre's_charge_e": {"intrinsic": 1.14, "Bader": 1.08}, "centre's_intrinsic_spin_population": 1.67, "dipole_moment_D": 5.99, "highest_filled_level_eV": -7.66, "orbital_gap_eV": 4.55, "zero_point_energy_kJ_per_mol": 330.8, "entropy_at_298_K_J_per_mol_K": 433, "strongest_harmonic_infrared_bands_[cm⁻¹,km/mol]": [[443, 95], [1040, 35], [1502, 37], [1512, 39], [3031, 109]], "atoms_Å": "Ni 0.000 0.000 0.000; Cl -0.930 -1.918 -0.009; Cl -0.051 1.989 -0.762; C 2.708 0.794 0.752; N 1.981 -0.397 0.297; C 2.167 -1.485 1.265; C 2.484 -0.813 -1.018; H 2.569 1.601 0.038; H 2.317 1.113 1.718; H 3.774 0.565 0.857; H 1.776 -1.181 2.236; H 1.625 -2.367 0.931; H 3.233 -1.717 1.369; H 1.936 -1.693 -1.351; H 2.335 -0.004 -1.732; H 3.553 -1.051 -0.959"}}, {"species": "NiCl2", "name": "nickel dichloride", "formula": "Cl2Ni", "spin": "triplet", "⟨S²⟩_in_ωB97M-V": 2.007, "spins_tried": ["singlet", "triplet"], "electronic_energies_of_other_low_spins_over_this_one_kJ_per_mol": {"broken-symmetry singlet (a mixture of spins, with ⟨S²⟩ = 1.00 in ωB97M-V)": {"ωB97M-V": 66.2, "PBE0-D3(BJ)": 56.2, "r²SCAN-D4": 55.9, "ωB97M(2)": 49.9}}, "starts_relaxed": {"by the learned potential": 14, "by DFT, until clearly higher": 7}, "in_PBE0-D3(BJ)": {"bonds_to_the_centre": [{"ligand": "Cl", "count": 2, "distances_Å": {"Ni–Cl": 2.054}, "bond_order": 0.73, "relaxed_force_constant_N_per_m": 266, "ligand's_intrinsic_charge_e": -0.55}], "angles_degrees": {"Cl–Ni–Cl": [180]}, "centre's_charge_e": {"intrinsic": 1.11, "Bader": 1.05}, "centre's_intrinsic_spin_population": 1.67, "dipole_moment_D": 0.0, "highest_filled_level_eV": -9.29, "orbital_gap_eV": 4.77, "zero_point_energy_kJ_per_mol": 6.3, "entropy_at_298_K_J_per_mol_K": 284, "strongest_harmonic_infrared_bands_[cm⁻¹,km/mol]": [[526, 133]], "atoms_Å": "Ni 0.000 0.000 0.000; Cl -1.714 0.454 1.037; Cl 1.713 -0.454 -1.037"}}, {"species": "NMe3", "name": "trimethylamine", "formula": "C3H9N", "smiles": "CN(C)C", "spin": "singlet"}], "notes_on_the_results": {"doubts": ["The DFT code warned of NiCl2 in CCSD(T) (reference not lowest), so that method's value is less sure."]}, "run_times": ["search over shapes, conformers and spins, with the learned potential OrbMol-v2, 3 runs (3 to 16 atoms): 18 to 123 s each on 4 vCPUs (AMD EPYC, Intel Xeon).", "PBE0-D3(BJ) relaxations and vibrations, in the DFT code (16 atoms): 1,770 s on 8 vCPUs (AMD EPYC).", "single points in four functionals, with PBE0's charges and bond orders, in the DFT code, 2 runs (16 atoms): 449 to 567 s each on 8 vCPUs (AMD EPYC).", "PBE0-D3(BJ) relaxations and vibrations, in the DFT code, 2 runs (3 to 13 atoms): 19 to 970 s each on 4 vCPUs (AMD EPYC).", "single points in four functionals, with PBE0's charges and bond orders, in the DFT code, 3 runs (3 to 13 atoms): 40 to 148 s each on 4 vCPUs (AMD EPYC).", "CCSD(T) in a triple-zeta basis, and MP2 in a quadruple-zeta one, in the DFT code, in which at least one calculation stopped for want of memory (16 atoms): 412 s on 16 vCPUs (AMD EPYC).", "CCSD(T) in a triple-zeta basis, and MP2 in a quadruple-zeta one, in the DFT code (16 atoms): 1,728 s on 32 vCPUs (AMD EPYC).", "CCSD(T) in a triple-zeta basis, and MP2 in a quadruple-zeta one, in the DFT code, 2 runs (3 atoms): 91 to 153 s each on 4 vCPUs (AMD EPYC, Intel Xeon).", "CCSD(T) in a triple-zeta basis, and MP2 in a quadruple-zeta one, in the DFT code (13 atoms): 22 s on 8 vCPUs (AMD EPYC).", "PBE0-D3(BJ) single points of the two unrelaxed fragments, in the DFT code (3 atoms): 27 s on 4 vCPUs (AMD EPYC)."]}